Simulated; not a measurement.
{"material": "amorphous SiO₂/largely crystalline HfO₂ with an oxide layer of 75% Ba and 25% Gd", "family": "dipole layers between amorphous silica and largely crystalline hafnia", "design": {"dopant": "Gd", "codopant": "Ba", "share": 75}, "added_cations_1e14_per_cm2": {"Ba": 5.44, "Gd": 1.81}, "method": "Learned potentials made this structure. NEP89 quenched the two films, and PET-MAD relaxed them, and then, with every mass set to 25 u, melted the middle of the stack at 5000 K, held it at 3200 K for 4.5 ps, cooled it to 1400 K in 9 ps and then to 100 K, and relaxed it. r²SCAN in VASP at 420 eV (PAW, Γ point, dipole correction) then relaxed it for up to 12 steps, towards 0.12 eV/Å. Atoms tagged 0 stayed where the potentials put them, and those tagged 2 moved as one body. A threshold shift is the vacuum step of a blank, which is the same stack with a layer of HfO₂, less this stack's. The learned potential is poor for open 4f shells, so it melted Y in place of Gd, and only the DFT relaxation tells the two apart. There Gd is trivalent, with its 4f electrons held in the core, so their levels are left out of the gap. Our DFT code has no PAW file of Eu, Gd or Yb with 4f in the core, so VASP calculated these cells. The undoped ones are our DFT code's.", "check_against_measurements": "This method missed its check: for six elements, differences between mean shifts were 0.32 V off, where 0.25 was allowed and predicting no change gives 0.44. That supports a large change's direction, and not its size. The other quantities are unchecked. No measured shift was compared for Ba. Measured with Gd alone, in other stacks: about −0.35 V from a cap of unknown dose, though +0.11 V without the gate's silicon overlayer (Caraveo-Frescas et al., Applied Physics Letters, 2012).", "limits": "There is no silicon channel, gate metal or fixed charge, and the layer was put at the interface by hand. The potentials have no explicit long-range electrostatics. PET-MAD's energies favour large dipoles more than r²SCAN's do, so it probably exaggerates differences between layers. The slab's free faces can set its gap. The melt's height is fixed by an assumed volume for each oxide, which the added thickness mostly repeats.", "note": "This is one small glass. Its step scatters from glass to glass by 0.6 to 1.2 V, depending on the layer, so only the mean of many is a prediction. A state's shares are of its weight inside VASP's PAW spheres, and another division would give other shares.", "zero_of_the_shifts": "The blank only adds HfO₂ to HfO₂, which should shift nothing, yet its vacuum step lies 0.26 ± 0.05 V from that of the stack with no layer, for an unknown cause. So the zero of these shifts is unsure by about that much, and those from the blank were mostly more negative than the measured ones.", "threshold_shift_of_all_cells_V": {"mean": -1.005, "standard_error": 0.079, "cells": 126, "mean_from_the_stack_with_no_layer": -0.74}, "r2SCAN": {"vacuum_step_hafnia_less_silica_eV": -0.611, "slab_gap_eV": 3.707, "highest_filled_state_shares": {"Si": 0.0, "O": 0.91, "Hf": 0.02, "Ba": 0.06, "Gd": 0.01}, "lowest_empty_state_shares": {"Si": 0.0, "O": 0.14, "Hf": 0.86, "Ba": 0.0, "Gd": 0.0}, "threshold_shift_V": -1.016, "largest_force_left_eV_per_angstrom": 0.378, "dopants": {"Ba": {"effective_coordination_number": 5.75, "oxygen_bond_angstrom": 2.762, "share_of_its_oxygens_on_Si": 0.64, "share_of_its_oxygens_on_Hf": 0.4}, "Gd": {"effective_coordination_number": 4.76, "oxygen_bond_angstrom": 2.255, "share_of_its_oxygens_on_Si": 0.2, "share_of_its_oxygens_on_Hf": 0.6}}, "Si_O_Si_bridges": 43, "oxygens_on_one_Si": 10, "O_O_bonds": 0}, "structure_from_the_learned_potentials": {"cell_angstrom": [10.5, 10.5, 30.0], "elements": "Si Si O O Si O O Si O Si Si Si O O O O Si Si O O O O Si O O O O O Si O Si O O O O O Si O Si O Si O O O O O O O O O Si O Si Si Si Si O Si O O O O O Si Si O O O O O O Si O O O O O O Hf O O O O O Hf O O Hf O Hf O O Hf O O O Hf Hf O Hf Hf O O Hf O O O O Hf Hf O Hf Hf Hf O O O O Hf O O O O O O O Hf O Hf Hf O O Hf O O O O Hf Hf Hf O Hf O O Ba Gd O O Gd O Ba Ba O O Ba Ba Ba O O O O", "tags": "10011110111001011101001010100101101010011100011111101000111000010011101011221221211222222111112112122221121222212121111222111111212221212121112211111111111111111", "positions_angstrom": [[4.764, 1.224, 16.166], [10.06, 7.42, 6.51], [2.42, 7.739, 7.649], [3.084, 8.048, 9.978], [7.483, 1.678, 14.714], [0.78, 3.341, 9.802], [6.614, 5.691, 10.766], [6.4, 3.985, 7.057], [5.378, 9.6, 10.388], [2.25, 10.051, 12.336], [6.819, 2.229, 11.713], [7.18, 6.887, 6.204], [9.618, 8.591, 7.562], [3.825, 9.704, 12.5], [2.889, 2.609, 8.573], [0.654, 9.209, 9.666], [0.953, 3.264, 11.44], [7.603, 4.688, 9.897], [6.654, 5.325, 6.114], [0.362, 4.715, 11.977], [2.307, 5.9, 5.853], [6.117, 7.909, 5.474], [4.18, 3.671, 11.623], [0.992, 3.598, 7.047], [4.308, 4.257, 10.129], [8.722, 7.001, 5.645], [0.802, 6.626, 10.339], [6.251, 1.048, 8.621], [8.091, 9.01, 7.927], [5.189, 2.408, 11.774], [3.432, 8.661, 8.499], [2.047, 0.432, 10.929], [5.99, 1.93, 15.276], [0.709, 1.144, 8.494], [7.497, 3.31, 10.743], [4.889, 4.062, 7.626], [10.074, 5.942, 11.214], [2.571, 5.163, 8.328], [4.986, 8.916, 6.099], [1.586, 10.468, 13.704], [1.527, 0.066, 9.414], [1.538, 8.558, 11.989], [0.806, 8.001, 5.606], [0.138, 6.085, 7.271], [6.625, 2.439, 6.476], [6.362, 9.256, 12.94], [7.215, 0.803, 11.071], [3.402, 2.014, 15.869], [0.273, 2.121, 12.256], [9.061, 5.356, 10.078], [5.907, 6.092, 12.217], [2.778, 10.134, 8.492], [1.504, 8.043, 10.434], [1.266, 2.675, 8.382], [3.678, 4.028, 8.693], [6.469, 0.862, 6.996], [4.764, 4.882, 12.557], [5.167, 9.0, 11.916], [5.186, 1.414, 17.738], [7.447, 4.266, 8.256], [7.717, 10.283, 6.94], [4.834, 8.659, 7.705], [3.55, 8.438, 5.412], [6.604, 10.497, 9.834], [1.484, 5.181, 7.102], [7.299, 7.582, 7.69], [2.606, 3.412, 11.92], [7.826, 9.494, 9.431], [7.47, 2.154, 13.157], [5.354, 0.035, 6.071], [4.925, 7.373, 11.873], [2.321, 7.546, 6.034], [2.559, 9.964, 18.732], [7.784, 0.827, 20.878], [3.624, 4.391, 24.537], [6.069, 7.885, 24.585], [1.876, 4.804, 15.212], [6.389, 6.133, 22.772], [7.506, 0.885, 23.052], [7.135, 8.274, 16.83], [3.668, 6.13, 22.576], [10.315, 7.867, 20.331], [3.035, 7.891, 20.787], [8.923, 9.633, 22.576], [7.506, 4.384, 23.058], [8.877, 7.885, 24.533], [3.623, 0.886, 24.528], [2.257, 7.882, 23.054], [6.064, 0.881, 24.577], [8.452, 3.057, 17.27], [5.412, 6.492, 19.254], [9.838, 4.476, 17.011], [9.208, 9.5, 20.564], [7.735, 4.489, 20.97], [8.87, 0.887, 24.529], [4.014, 7.307, 15.213], [8.808, 9.767, 16.66], [10.171, 6.133, 24.161], [0.125, 10.492, 17.366], [2.257, 4.384, 23.059], [4.922, 9.631, 24.156], [6.388, 2.635, 22.77], [1.143, 9.634, 22.774], [6.598, 4.709, 19.248], [2.253, 2.533, 18.825], [6.068, 4.38, 24.588], [10.196, 4.482, 20.267], [8.916, 2.638, 22.576], [4.92, 6.132, 24.164], [2.254, 0.885, 23.057], [3.667, 2.641, 22.578], [9.228, 6.214, 20.559], [7.509, 7.883, 23.058], [3.554, 2.608, 20.426], [1.138, 6.132, 22.767], [10.305, 0.714, 20.463], [4.791, 4.104, 19.843], [7.716, 7.924, 20.907], [9.068, 2.587, 20.451], [8.875, 4.391, 24.534], [3.67, 9.631, 22.572], [1.137, 2.634, 22.767], [2.422, 0.858, 20.924], [4.94, 1.127, 20.368], [2.495, 4.386, 20.965], [8.206, 9.519, 18.818], [1.101, 0.858, 18.922], [6.871, 4.341, 17.318], [10.17, 9.632, 24.163], [3.564, 6.002, 20.195], [0.819, 7.881, 24.584], [0.813, 0.885, 24.586], [4.919, 2.634, 24.163], [7.848, 1.037, 17.373], [0.818, 4.381, 24.584], [10.037, 2.432, 18.635], [3.626, 7.884, 24.526], [3.737, 9.786, 20.323], [10.168, 2.634, 24.161], [6.839, 7.914, 18.81], [5.527, 9.382, 19.321], [6.553, 0.755, 19.019], [6.393, 9.632, 22.764], [8.916, 6.135, 22.576], [4.062, 4.759, 16.352], [0.934, 4.33, 18.443], [8.602, 2.702, 15.308], [8.062, 6.233, 18.928], [5.777, 8.414, 14.966], [8.044, 0.149, 14.898], [2.481, 6.243, 13.377], [2.274, 9.154, 16.121], [9.545, 6.918, 12.345], [6.719, 6.371, 13.561], [9.064, 6.003, 14.94], [9.228, 9.533, 12.813], [1.074, 2.434, 14.736], [2.575, 5.792, 18.545], [9.703, 8.504, 15.43], [7.454, 2.746, 19.226], [4.713, 10.135, 15.801]]}, "structure_after_r2SCAN": {"cell_angstrom": [10.5, 10.5, 30.0], "elements": "Si Si O O Si O O Si O Si Si Si O O O O Si Si O O O O Si O O O O O Si O Si O O O O O Si O Si O Si O O O O O O O O O Si O Si Si Si Si O Si O O O O O Si Si O O O O O O Si O O O O O O Hf O O O O O Hf O O Hf O Hf O O Hf O O O Hf Hf O Hf Hf O O Hf O O O O Hf Hf O Hf Hf Hf O O O O Hf O O O O O O O Hf O Hf Hf O O Hf O O O O Hf Hf Hf O Hf O O Ba Gd O O Gd O Ba Ba O O Ba Ba Ba O O O O", "tags": "10011110111001011101001010100101101010011100011111101000111000010011101011221221211222222111112112122221121222212121111222111111212221212121112211111111111111111", "positions_angstrom": [[4.835, 1.465, 15.885], [10.06, 7.42, 6.51], [2.42, 7.739, 7.649], [3.073, 8.035, 9.964], [7.649, 2.05, 14.523], [0.765, 3.369, 9.779], [6.532, 5.632, 10.794], [6.4, 3.985, 7.057], [5.359, 9.56, 10.308], [2.329, 10.08, 12.334], [6.758, 2.284, 11.64], [7.18, 6.887, 6.204], [9.618, 8.591, 7.562], [3.904, 9.743, 12.489], [2.889, 2.609, 8.573], [0.651, 9.222, 9.701], [0.871, 3.248, 11.414], [7.557, 4.699, 9.885], [6.654, 5.325, 6.114], [0.298, 4.692, 11.986], [2.307, 5.9, 5.853], [6.117, 7.909, 5.474], [4.078, 3.677, 11.652], [0.992, 3.598, 7.047], [4.241, 4.243, 10.152], [8.722, 7.001, 5.645], [0.789, 6.632, 10.383], [6.251, 1.048, 8.621], [8.091, 9.01, 7.927], [5.136, 2.457, 11.831], [3.432, 8.661, 8.499], [2.096, 0.44, 10.915], [6.09, 2.044, 14.943], [0.709, 1.144, 8.494], [7.38, 3.24, 10.524], [4.889, 4.062, 7.626], [10.044, 5.964, 11.254], [2.571, 5.163, 8.328], [4.986, 8.916, 6.099], [1.649, 10.552, 13.67], [1.534, 0.072, 9.418], [1.602, 8.587, 12.005], [0.806, 8.001, 5.606], [0.138, 6.085, 7.271], [6.625, 2.439, 6.476], [6.434, 9.238, 12.831], [7.108, 0.797, 11.106], [3.541, 2.314, 15.475], [0.17, 2.048, 12.137], [9.0, 5.381, 10.14], [5.783, 6.085, 12.206], [2.778, 10.134, 8.492], [1.509, 8.044, 10.46], [1.266, 2.675, 8.382], [3.678, 4.028, 8.693], [6.469, 0.862, 6.996], [4.583, 4.932, 12.575], [5.196, 8.989, 11.852], [5.301, 1.888, 17.397], [7.447, 4.266, 8.256], [7.717, 10.283, 6.94], [4.834, 8.659, 7.705], [3.55, 8.438, 5.412], [6.587, 10.495, 9.829], [1.484, 5.181, 7.102], [7.299, 7.582, 7.69], [2.51, 3.365, 11.94], [7.838, 9.523, 9.428], [7.616, 2.451, 12.954], [5.354, 0.035, 6.071], [4.864, 7.388, 11.81], [2.321, 7.546, 6.034], [2.713, 10.578, 18.43], [7.982, 1.459, 20.513], [3.844, 5.065, 24.154], [6.29, 8.559, 24.201], [1.907, 4.87, 15.55], [6.609, 6.807, 22.389], [7.726, 1.559, 22.669], [7.237, 8.786, 16.575], [3.888, 6.804, 22.193], [10.461, 8.497, 19.924], [3.182, 8.578, 20.462], [9.143, 10.307, 22.192], [7.727, 5.058, 22.675], [9.097, 8.559, 24.15], [3.843, 1.56, 24.144], [2.478, 8.556, 22.671], [6.285, 1.554, 24.194], [8.574, 3.638, 16.986], [5.569, 7.14, 19.038], [9.749, 5.195, 16.761], [9.405, 10.144, 20.202], [7.893, 5.171, 20.609], [9.091, 1.561, 24.146], [3.936, 7.443, 15.091], [8.984, 10.254, 16.435], [10.391, 6.807, 23.778], [0.289, 11.072, 17.06], [2.478, 5.058, 22.675], [5.143, 10.305, 23.773], [6.608, 3.309, 22.387], [1.363, 10.308, 22.391], [6.742, 5.345, 18.91], [2.475, 3.152, 18.418], [6.288, 5.054, 24.205], [10.349, 5.092, 19.824], [9.137, 3.312, 22.193], [5.14, 6.806, 23.781], [2.475, 1.559, 22.673], [3.888, 3.315, 22.194], [9.412, 6.808, 20.162], [7.729, 8.557, 22.674], [3.719, 3.29, 20.045], [1.359, 6.806, 22.384], [10.494, 1.366, 20.086], [4.88, 4.718, 19.218], [7.909, 8.586, 20.559], [9.319, 3.245, 20.064], [9.095, 5.065, 24.151], [3.891, 10.305, 22.188], [1.358, 3.308, 22.384], [2.603, 1.549, 20.549], [5.116, 1.819, 20.016], [2.723, 5.052, 20.598], [8.358, 10.121, 18.496], [1.308, 1.507, 18.57], [6.962, 4.919, 16.983], [10.39, 10.306, 23.78], [3.678, 6.702, 19.815], [1.04, 8.555, 24.201], [1.034, 1.559, 24.202], [5.14, 3.307, 23.78], [7.959, 1.598, 17.058], [1.038, 5.055, 24.201], [10.234, 3.034, 18.202], [3.847, 8.558, 24.143], [3.917, 10.463, 19.995], [10.389, 3.308, 23.778], [6.98, 8.536, 18.581], [5.694, 10.031, 19.051], [6.714, 1.375, 18.718], [6.614, 10.306, 22.381], [9.137, 6.809, 22.192], [4.424, 4.744, 16.093], [1.188, 4.957, 17.721], [8.64, 3.23, 15.052], [8.179, 6.862, 18.584], [5.669, 8.635, 14.886], [8.409, 0.606, 14.662], [2.306, 6.313, 13.543], [2.193, 9.154, 16.263], [9.567, 6.996, 12.361], [6.564, 6.354, 13.56], [8.743, 6.551, 14.909], [9.394, 9.856, 12.606], [1.123, 2.443, 14.648], [2.624, 6.652, 18.221], [9.909, 8.877, 15.411], [7.651, 3.395, 18.904], [4.657, 10.362, 15.706]]}, "run_times": ["melt and quench of 2 cells with the learned potential PET-MAD, 64 runs (161 atoms): 1,948 to 7,378 s each on 4 vCPUs (AMD EPYC, Intel Xeon).", "r²SCAN relaxation in VASP, 126 runs (161 atoms): 1,208 to 7,001 s each on 16 vCPUs (AMD EPYC, Intel Xeon).", "HSE06 single point in VASP, 4 runs (161 atoms): 1,937 to 2,268 s each on 16 vCPUs (AMD EPYC)."]}